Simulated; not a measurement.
{"material": "amorphous SiO₂/largely crystalline HfO₂ with an oxide layer of 50% Nb and 50% Ta", "family": "dipole layers between amorphous silica and largely crystalline hafnia", "design": {"dopant": "Nb", "codopant": "Ta", "share": 50}, "added_cations_1e14_per_cm2": {"Nb": 3.63, "Ta": 3.63}, "method": "Learned potentials made this structure. NEP89 quenched the two films, and PET-MAD relaxed them, and then, with every mass set to 25 u, melted the middle of the stack at 5000 K, held it at 3200 K for 4.5 ps, cooled it to 1400 K in 9 ps and then to 100 K, and relaxed it. r²SCAN at 500 eV (PAW, Γ point, dipole correction) then relaxed it for up to 12 steps, towards 0.12 eV/Å. Atoms tagged 0 stayed where the potentials put them, and those tagged 2 moved as one body. The undoped stacks' and crystalline oxides' values were calculated beforehand in the DFT code, with the same PAW files. A threshold shift is the vacuum step of a blank, which is the same stack with a layer of HfO₂, less this stack's.", "check_against_measurements": "This method missed its check: for six elements, differences between mean shifts were 0.32 V off, where 0.25 was allowed and predicting no change gives 0.44. That supports a large change's direction, and not its size. The other quantities are unchecked. No measured shift was compared for Nb.", "limits": "There is no silicon channel, gate metal or fixed charge, and the layer was put at the interface by hand. The potentials have no explicit long-range electrostatics. PET-MAD's energies favour large dipoles more than r²SCAN's do, so it probably exaggerates differences between layers. The slab's free faces can set its gap. The melt's height is fixed by an assumed volume for each oxide, which the added thickness mostly repeats.", "note": "This is one small glass. Its step scatters from glass to glass by 0.6 to 1.2 V, depending on the layer, so only the mean of many is a prediction. A state's shares are as the DFT code divides it among the atoms, and another division would give other shares.", "zero_of_the_shifts": "The blank only adds HfO₂ to HfO₂, which should shift nothing, yet its vacuum step lies 0.26 ± 0.05 V from that of the stack with no layer, for an unknown cause. So the zero of these shifts is unsure by about that much, and those from the blank were mostly more negative than the measured ones. This layer's mean shift is negative from the blank and positive from the stack with no layer, so the calculation doesn't show which way it moves a threshold.", "threshold_shift_of_all_cells_V": {"mean": -0.201, "standard_error": 0.067, "cells": 128, "mean_from_the_stack_with_no_layer": 0.063}, "r2SCAN": {"vacuum_step_hafnia_less_silica_eV": -0.328, "slab_gap_eV": 3.107, "highest_filled_state_shares": {"Si": 0.0, "O": 0.95, "Hf": 0.05, "Ta": 0.0, "Nb": 0.0}, "lowest_empty_state_shares": {"Si": 0.01, "O": 0.35, "Hf": 0.02, "Ta": 0.55, "Nb": 0.07}, "threshold_shift_V": -0.92, "largest_force_left_eV_per_angstrom": 0.275, "dopants": {"Nb": {"effective_coordination_number": 5.14, "oxygen_bond_angstrom": 1.945, "share_of_its_oxygens_on_Si": 0.15, "share_of_its_oxygens_on_Hf": 0.5}, "Ta": {"effective_coordination_number": 5.2, "oxygen_bond_angstrom": 1.964, "share_of_its_oxygens_on_Si": 0.44, "share_of_its_oxygens_on_Hf": 0.33}}, "Si_O_Si_bridges": 42, "oxygens_on_one_Si": 12, "O_O_bonds": 0}, "structure_from_the_learned_potentials": {"cell_angstrom": [10.5, 10.5, 30.0], "elements": "Si O O O O O O Si O Si O O Si O Si Si O O O O O O O Si O Si Si Si O Si O O Si O Si O O O Si Si O O O O O O Si Si O O O O O O Si Si O O O O O Si Si O O O O Si O Si O Si Hf O O Hf O O Hf Hf Hf O O Hf O O Hf O O O O O O Hf Hf O O Hf O O O O O O O O Hf O O Hf O O Hf Hf O O Hf O O O O O O Hf O Hf O O O Hf O O O Hf Hf Hf Hf O O O O O Hf Hf O O O Ta O O O O O Ta O Nb Nb Ta O O O Nb Nb O O O O O O Ta O O", "tags": "1110101010101110100110010101011000111110100101100001110011010011010000012111122211122211212122121112111211122212212212112221211112122121212122221111111111111111111111111111", "positions_angstrom": [[7.391, 3.666, 11.764], [2.898, 1.05, 9.631], [0.423, 0.053, 15.653], [4.388, 4.452, 6.228], [2.46, 9.936, 11.587], [7.135, 4.186, 6.161], [1.315, 3.165, 12.516], [8.097, 5.47, 6.536], [6.851, 2.231, 12.232], [2.338, 1.19, 5.972], [6.323, 1.065, 9.999], [5.652, 2.505, 7.605], [5.294, 7.994, 9.757], [7.691, 6.257, 10.239], [6.924, 8.481, 15.717], [0.326, 8.301, 8.597], [8.678, 8.045, 11.922], [5.387, 7.601, 8.206], [7.51, 8.94, 7.139], [7.294, 10.213, 12.322], [3.665, 4.36, 11.368], [2.685, 3.723, 7.94], [7.8, 0.941, 7.73], [2.05, 4.114, 11.358], [9.202, 10.196, 5.584], [6.328, 0.835, 11.637], [0.176, 9.542, 5.915], [4.802, 5.507, 11.726], [9.549, 5.746, 5.835], [3.6, 10.151, 12.719], [8.78, 3.956, 12.553], [5.148, 8.707, 5.944], [6.307, 1.23, 8.377], [0.181, 9.492, 7.529], [2.762, 9.929, 9.996], [4.932, 1.334, 16.238], [9.47, 8.165, 9.485], [4.883, 6.644, 10.561], [7.408, 5.008, 9.258], [5.132, 10.328, 6.2], [1.501, 2.096, 19.195], [1.743, 5.409, 6.0], [5.978, 4.854, 8.442], [6.199, 4.736, 11.974], [0.517, 6.892, 7.807], [1.647, 3.238, 10.01], [1.223, 6.241, 13.419], [0.481, 6.482, 6.233], [0.49, 7.967, 5.447], [2.345, 2.781, 5.515], [3.814, 0.568, 5.655], [6.776, 8.588, 10.157], [4.196, 9.164, 9.916], [1.512, 5.618, 11.887], [2.765, 4.144, 6.37], [6.256, 7.944, 6.875], [4.512, 6.302, 13.074], [9.466, 1.154, 17.281], [8.501, 5.274, 8.112], [4.811, 0.577, 12.194], [6.557, 0.323, 5.537], [7.849, 10.387, 6.468], [8.189, 9.062, 13.074], [1.628, 8.894, 9.406], [1.267, 0.123, 5.343], [7.681, 3.682, 10.144], [5.297, 0.058, 7.826], [2.272, 2.344, 8.685], [1.971, 1.234, 7.556], [5.749, 4.013, 7.051], [7.004, 6.656, 6.256], [8.184, 7.786, 10.408], [9.969, 2.222, 24.222], [9.727, 9.164, 18.822], [6.619, 1.622, 18.529], [5.896, 5.89, 20.519], [9.79, 7.549, 20.746], [3.571, 3.971, 24.649], [2.128, 7.47, 23.127], [4.719, 5.719, 24.215], [2.824, 3.981, 19.16], [7.313, 8.212, 14.156], [2.56, 8.762, 15.525], [9.967, 5.722, 24.231], [5.969, 5.72, 22.63], [6.011, 0.469, 24.596], [0.136, 2.405, 20.661], [4.133, 2.448, 19.534], [8.819, 7.473, 24.657], [9.474, 1.749, 13.927], [8.822, 0.478, 24.657], [1.9, 0.357, 21.06], [8.82, 3.97, 24.652], [4.718, 9.217, 24.221], [0.572, 9.192, 20.482], [0.718, 9.215, 22.645], [7.193, 0.494, 20.936], [0.496, 5.899, 20.508], [7.251, 7.355, 16.863], [0.762, 3.973, 24.595], [7.191, 7.506, 20.939], [0.883, 7.852, 13.418], [5.433, 4.198, 17.098], [3.246, 9.218, 22.833], [2.118, 9.109, 19.137], [4.422, 9.78, 18.413], [5.761, 9.154, 20.41], [8.498, 2.223, 22.833], [0.762, 0.472, 24.595], [7.384, 7.472, 23.124], [4.647, 0.328, 20.734], [3.57, 7.47, 24.648], [9.97, 9.221, 24.232], [8.414, 7.598, 19.182], [8.497, 9.224, 22.846], [3.243, 5.72, 22.832], [3.942, 10.167, 16.567], [0.725, 2.221, 22.64], [6.631, 3.941, 20.905], [8.822, 2.42, 19.588], [0.717, 5.725, 22.644], [3.249, 2.219, 22.839], [6.012, 3.977, 24.596], [5.903, 2.047, 20.507], [3.571, 0.468, 24.652], [8.546, 0.395, 19.082], [5.501, 7.4, 18.87], [2.468, 6.22, 14.486], [1.81, 3.993, 20.958], [7.385, 0.473, 23.129], [9.712, 6.015, 18.758], [8.496, 5.723, 22.842], [6.01, 7.466, 24.591], [3.287, 7.386, 19.239], [7.382, 3.973, 23.124], [3.042, 0.567, 19.439], [4.718, 2.22, 24.228], [9.748, 4.283, 20.704], [5.972, 2.226, 22.645], [1.916, 5.858, 19.03], [0.761, 7.472, 24.605], [5.972, 9.216, 22.638], [2.133, 3.97, 23.123], [2.134, 0.469, 23.124], [7.918, 3.678, 17.279], [0.079, 5.28, 14.053], [2.414, 0.793, 17.305], [1.226, 9.498, 14.395], [9.444, 9.701, 13.921], [2.558, 0.274, 13.862], [4.114, 8.763, 13.351], [2.556, 3.511, 17.21], [7.225, 5.657, 18.903], [5.612, 6.151, 17.316], [4.473, 7.599, 20.927], [8.85, 4.232, 18.741], [1.141, 2.372, 17.068], [4.062, 7.256, 14.638], [7.801, 9.797, 16.111], [4.366, 5.241, 19.413], [7.461, 1.892, 15.52], [6.295, 2.508, 16.886], [10.312, 3.403, 13.613], [9.923, 0.454, 20.597], [1.851, 7.454, 21.01], [0.018, 3.674, 17.982], [3.843, 6.857, 17.15], [5.306, 8.828, 15.712], [7.237, 9.322, 19.016], [8.97, 0.675, 15.498], [5.511, 6.268, 15.384], [0.615, 2.924, 15.371]]}, "structure_after_r2SCAN": {"cell_angstrom": [10.5, 10.5, 30.0], "elements": "Si O O O O O O Si O Si O O Si O Si Si O O O O O O O Si O Si Si Si O Si O O Si O Si O O O Si Si O O O O O O Si Si O O O O O O Si Si O O O O O Si Si O O O O Si O Si O Si Hf O O Hf O O Hf Hf Hf O O Hf O O Hf O O O O O O Hf Hf O O Hf O O O O O O O O Hf O O Hf O O Hf Hf O O Hf O O O O O O Hf O Hf O O O Hf O O O Hf Hf Hf Hf O O O O O Hf Hf O O O Ta O O O O O Ta O Nb Nb Ta O O O Nb Nb O O O O O O Ta O O", "tags": "1110101010101110100110010101011000111110100101100001110011010011010000012111122211122211212122121112111211122212212212112221211112122121212122221111111111111111111111111111", "positions_angstrom": [[7.172, 3.677, 11.686], [2.91, 1.079, 9.634], [0.376, 0.561, 15.292], [4.388, 4.452, 6.228], [2.396, 10.009, 11.582], [7.135, 4.186, 6.161], [1.075, 3.318, 12.439], [8.097, 5.47, 6.536], [6.623, 2.266, 12.193], [2.338, 1.19, 5.972], [6.313, 1.047, 9.978], [5.652, 2.505, 7.605], [5.236, 8.011, 9.749], [7.668, 6.25, 10.228], [6.788, 8.695, 15.531], [0.326, 8.301, 8.597], [8.695, 8.059, 11.868], [5.387, 7.601, 8.206], [7.51, 8.94, 7.139], [7.407, 10.302, 12.219], [3.439, 4.341, 11.145], [2.685, 3.723, 7.94], [7.8, 0.941, 7.73], [1.822, 4.16, 11.228], [9.202, 10.196, 5.584], [6.311, 0.817, 11.601], [0.176, 9.542, 5.915], [4.549, 5.473, 11.58], [9.549, 5.746, 5.835], [3.578, 10.074, 12.692], [8.402, 4.156, 12.603], [5.148, 8.707, 5.944], [6.307, 1.23, 8.377], [0.181, 9.492, 7.529], [2.733, 9.964, 9.991], [4.738, 1.453, 15.803], [9.436, 8.158, 9.434], [4.691, 6.709, 10.532], [7.405, 4.996, 9.255], [5.132, 10.328, 6.2], [1.094, 2.066, 18.743], [1.743, 5.409, 6.0], [5.978, 4.854, 8.442], [5.952, 4.711, 11.677], [0.517, 6.892, 7.807], [1.462, 3.194, 9.914], [1.024, 6.371, 13.175], [0.481, 6.482, 6.233], [0.49, 7.967, 5.447], [2.345, 2.781, 5.515], [3.814, 0.568, 5.655], [6.728, 8.564, 10.175], [4.168, 9.214, 9.894], [1.355, 5.722, 11.653], [2.765, 4.144, 6.37], [6.256, 7.944, 6.875], [4.234, 6.057, 13.01], [9.26, 1.309, 17.017], [8.501, 5.274, 8.112], [4.855, 0.379, 12.173], [6.557, 0.323, 5.537], [7.849, 10.387, 6.468], [8.193, 9.098, 12.986], [1.612, 8.908, 9.413], [1.267, 0.123, 5.343], [7.676, 3.648, 10.111], [5.297, 0.058, 7.826], [2.272, 2.344, 8.685], [1.971, 1.234, 7.556], [5.749, 4.013, 7.051], [7.004, 6.656, 6.256], [8.16, 7.78, 10.375], [9.515, 2.391, 23.79], [9.331, 9.321, 18.425], [6.254, 1.795, 18.098], [5.436, 6.032, 20.111], [9.396, 7.71, 20.352], [3.117, 4.14, 24.216], [1.675, 7.639, 22.695], [4.266, 5.888, 23.783], [2.325, 4.128, 18.642], [7.223, 8.313, 14.008], [2.173, 8.846, 15.49], [9.513, 5.89, 23.798], [5.515, 5.889, 22.198], [5.557, 0.638, 24.164], [-0.304, 2.608, 20.208], [3.69, 2.619, 19.093], [8.366, 7.642, 24.225], [9.281, 1.756, 13.401], [8.369, 0.647, 24.224], [1.492, 0.487, 20.641], [8.366, 4.139, 24.22], [4.264, 9.386, 23.788], [0.174, 9.362, 20.057], [0.265, 9.384, 22.213], [6.765, 0.673, 20.5], [0.076, 6.054, 20.073], [7.135, 7.557, 16.666], [0.308, 4.142, 24.163], [6.745, 7.664, 20.504], [0.809, 8.018, 13.173], [5.095, 4.288, 16.794], [2.793, 9.387, 22.401], [1.736, 9.248, 18.714], [4.125, 9.896, 18.087], [5.354, 9.345, 19.996], [8.044, 2.392, 22.401], [0.309, 0.64, 24.163], [6.93, 7.641, 22.691], [4.248, 0.525, 20.38], [3.117, 7.638, 24.215], [9.516, 9.39, 23.8], [8.016, 7.768, 18.784], [8.044, 9.393, 22.414], [2.789, 5.889, 22.399], [3.744, 10.29, 16.201], [0.272, 2.389, 22.207], [6.162, 4.108, 20.506], [8.35, 2.601, 19.21], [0.263, 5.893, 22.211], [2.796, 2.388, 22.406], [5.558, 4.145, 24.163], [5.464, 2.242, 20.081], [3.118, 0.637, 24.219], [8.139, 0.554, 18.701], [5.068, 7.463, 18.409], [2.184, 6.258, 14.314], [1.342, 4.117, 20.458], [6.931, 0.642, 22.696], [9.304, 6.182, 18.351], [8.042, 5.892, 22.41], [5.557, 7.635, 24.159], [2.873, 7.503, 18.837], [6.928, 4.142, 22.691], [2.7, 0.679, 19.072], [4.264, 2.389, 23.795], [9.276, 4.48, 20.337], [5.518, 2.395, 22.213], [1.482, 6.035, 18.533], [0.307, 7.641, 24.173], [5.518, 9.385, 22.206], [1.679, 4.138, 22.69], [1.68, 0.638, 22.692], [7.631, 3.927, 16.797], [-0.182, 5.468, 13.736], [2.233, 0.894, 16.949], [1.09, 9.628, 14.23], [9.428, 9.734, 13.873], [2.673, 0.262, 13.892], [3.899, 8.604, 13.254], [2.069, 3.518, 16.685], [6.81, 5.757, 18.528], [5.5, 6.215, 16.954], [4.05, 7.801, 20.476], [8.559, 4.371, 18.306], [0.78, 2.231, 16.748], [3.864, 7.13, 14.539], [7.621, 10.07, 15.825], [3.826, 5.381, 19.135], [7.295, 2.1, 15.122], [6.022, 2.667, 16.463], [9.994, 3.548, 13.48], [9.518, 0.632, 20.178], [1.454, 7.586, 20.562], [-0.184, 3.806, 17.894], [3.654, 6.812, 16.548], [5.16, 8.942, 15.517], [6.836, 9.483, 18.614], [8.815, 0.96, 15.133], [5.559, 6.35, 15.058], [-0.294, 3.081, 15.293]]}, "run_times": ["melt and quench of 2 cells with the learned potential PET-MAD, 64 runs (172 atoms): 2,566 to 5,999 s each on 4 vCPUs (AMD EPYC, Intel Xeon).", "r²SCAN relaxation, 128 runs (172 atoms): 135 to 1,030 s each on 16 vCPUs (AMD EPYC, Intel Xeon).", "HSE06 single point, 4 runs (172 atoms): 442 to 1,088 s each on 16 vCPUs (AMD EPYC, Intel Xeon)."]}